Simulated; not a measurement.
{"series": "Ti adatoms on metals' bcc (211) faces", "what_changes": "the substrate's metal", "about": "These values are gathered from the members' own records, and the series may have further members that aren't given here. A pair of members is compared in the methods that have both. The methods disagree on it if two put it in opposite orders, each by more than any stated margin, and it's otherwise too close to tell if one is within that margin. Signs are counted likewise. A percentage is null where the mean size is within the margin. Agreement between methods doesn't show that they're right.", "quantities": [{"quantity": "barrier for hopping, in the easiest direction, in eV", "methods_and_checks": ["Plane-wave PAW in the DFT code. Sites and paths were searched on a learned potential that was corrected to each member's first method, and were converged in every semilocal one, while any hybrid's values are single points. A barrier for hopping is the highest saddle on the lowest route that was found from the adatom's lowest site to a copy of it, less that site's energy. On flat faces, mostly of metals, r²SCAN+rVV10's barriers have a median error of 26% against 87 measurements, which misses our mark of 20%."], "members": [{"member": "Mo(211)", "note": "Its own record lists a doubt.", "r²SCAN+rVV10": 0.401, "PBEsol": 0.417, "RPBE": 0.396}, {"member": "W(211)", "note": "Its own record lists a doubt.", "PBEsol": 0.545, "r²SCAN+rVV10": 0.559, "RPBE": 0.527}], "agreement": {"margin": 0.02, "all methods": {"on_each_member's_sign": {"agree": 2, "disagree": 0}, "on_each_pair's_order": {"agree": 1, "disagree": 0}}, "PBEsol against r²SCAN+rVV10": {"on_each_member's_sign": {"agree": 2, "disagree": 0}, "on_each_pair's_order": {"agree": 1, "disagree": 0}, "mean_difference": 0.001, "mean_absolute_difference_as_percent_of_the_mean_size": 3.1, "mean_absolute_difference_in_changes_between_members_as_percent_of_their_mean_size": 19.0}, "RPBE against r²SCAN+rVV10": {"on_each_member's_sign": {"agree": 2, "disagree": 0}, "on_each_pair's_order": {"agree": 1, "disagree": 0}, "mean_difference": -0.0185, "mean_absolute_difference_as_percent_of_the_mean_size": 3.9, "mean_absolute_difference_in_changes_between_members_as_percent_of_their_mean_size": 17.1}}}, {"quantity": "barrier for hopping, in any other direction, in eV", "methods_and_checks": ["Plane-wave PAW in the DFT code. Sites and paths were searched on a learned potential that was corrected to each member's first method, and were converged in every semilocal one, while any hybrid's values are single points. A barrier for hopping is the highest saddle on the lowest route that was found from the adatom's lowest site to a copy of it, less that site's energy. On flat faces, mostly of metals, r²SCAN+rVV10's barriers have a median error of 26% against 87 measurements, which misses our mark of 20%."], "members": [{"member": "Mo(211)", "note": "Its own record lists a doubt.", "r²SCAN+rVV10": 2.069, "PBEsol": 2.232, "RPBE": 2.047}, {"member": "W(211)", "note": "Its own record lists a doubt.", "PBEsol": 2.558, "r²SCAN+rVV10": 2.277, "RPBE": 2.281}], "agreement": {"margin": 0.02, "all methods": {"on_each_member's_sign": {"agree": 2, "disagree": 0}, "on_each_pair's_order": {"agree": 1, "disagree": 0}}, "PBEsol against r²SCAN+rVV10": {"on_each_member's_sign": {"agree": 2, "disagree": 0}, "on_each_pair's_order": {"agree": 1, "disagree": 0}, "mean_difference": 0.222, "mean_absolute_difference_as_percent_of_the_mean_size": 10.2, "mean_absolute_difference_in_changes_between_members_as_percent_of_their_mean_size": 56.7}, "RPBE against r²SCAN+rVV10": {"on_each_member's_sign": {"agree": 2, "disagree": 0}, "on_each_pair's_order": {"agree": 1, "disagree": 0}, "mean_difference": -0.009, "mean_absolute_difference_as_percent_of_the_mean_size": 0.6, "mean_absolute_difference_in_changes_between_members_as_percent_of_their_mean_size": 12.5}}}, {"quantity": "barrier for exchange with a surface atom, in eV", "methods_and_checks": ["Plane-wave PAW in the DFT code. Sites and paths were searched on a learned potential that was corrected to each member's first method, and were converged in every semilocal one, while any hybrid's values are single points. In an exchange the adatom takes a surface atom's place, and that atom becomes the adatom. On flat faces, mostly of metals, r²SCAN+rVV10's barriers have a median error of 26% against 87 measurements, which misses our mark of 20%."], "members": [{"member": "Mo(211)", "note": "Its own record lists a doubt.", "r²SCAN+rVV10": 1.423, "PBEsol": 1.331, "RPBE": 1.243}, {"member": "W(211)", "note": "Its own record lists a doubt.", "PBEsol": 2.108, "r²SCAN+rVV10": 2.251, "RPBE": 2.048}], "agreement": {"margin": 0.02, "all methods": {"on_each_member's_sign": {"agree": 2, "disagree": 0}, "on_each_pair's_order": {"agree": 1, "disagree": 0}}, "PBEsol against r²SCAN+rVV10": {"on_each_member's_sign": {"agree": 2, "disagree": 0}, "on_each_pair's_order": {"agree": 1, "disagree": 0}, "mean_difference": -0.117, "mean_absolute_difference_as_percent_of_the_mean_size": 6.4, "mean_absolute_difference_in_changes_between_members_as_percent_of_their_mean_size": 6.2}, "RPBE against r²SCAN+rVV10": {"on_each_member's_sign": {"agree": 2, "disagree": 0}, "on_each_pair's_order": {"agree": 1, "disagree": 0}, "mean_difference": -0.191, "mean_absolute_difference_as_percent_of_the_mean_size": 10.4, "mean_absolute_difference_in_changes_between_members_as_percent_of_their_mean_size": 2.8}}}, {"quantity": "adsorption energy, in eV", "methods_and_checks": ["Plane-wave PAW in the DFT code. Sites and paths were searched on a learned potential that was corrected to each member's first method, and were converged in every semilocal one, while any hybrid's values are single points. An adsorption energy is from the clean slab and the free atom, and is negative where the atom binds. Against 26 measured adsorption energies of metal atoms, nearly all on metals, r²SCAN+rVV10's median error is 26% (0.53 eV; always guessing the measured median gives 15%), and it binds too strongly in 21. That misses our mark of 10%."], "members": [{"member": "Mo(211)", "note": "Its own record lists a doubt.", "r²SCAN+rVV10": -5.146, "PBEsol": -6.117, "RPBE": -5.021}, {"member": "W(211)", "note": "Its own record lists a doubt.", "PBEsol": -6.495, "r²SCAN+rVV10": -5.598, "RPBE": -5.432}], "agreement": {"margin": 0.02, "all methods": {"on_each_member's_sign": {"agree": 2, "disagree": 0}, "on_each_pair's_order": {"agree": 1, "disagree": 0}}, "PBEsol against r²SCAN+rVV10": {"on_each_member's_sign": {"agree": 2, "disagree": 0}, "on_each_pair's_order": {"agree": 1, "disagree": 0}, "mean_difference": -0.934, "mean_absolute_difference_as_percent_of_the_mean_size": 17.4, "mean_absolute_difference_in_changes_between_members_as_percent_of_their_mean_size": 16.4}, "RPBE against r²SCAN+rVV10": {"on_each_member's_sign": {"agree": 2, "disagree": 0}, "on_each_pair's_order": {"agree": 1, "disagree": 0}, "mean_difference": 0.145, "mean_absolute_difference_as_percent_of_the_mean_size": 2.7, "mean_absolute_difference_in_changes_between_members_as_percent_of_their_mean_size": 9.1}}}]}